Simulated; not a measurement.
{"formula": "CuAlTe2", "space_group": "I-42d", "property": "lattice thermal conductivity", "of": {"temperature_K": 300}, "method": {"name": "the phonons' Boltzmann equation with three-phonon, four-phonon and isotope scattering, and wave-like tunnelling between branches, on forces from r²SCAN+rVV10", "program": "The DFT code, phono3py 4.13 and FourPhonon 1.3, with our own scripts for the force constants", "known_error": "In our test of r²SCAN near 300 K on 44 crystals that are bonded in three dimensions, it lay typically 13% above single crystals' measured values and 50% above polycrystals', and one in ten was off by a factor of 2."}, "notes": ["The crystal is taken as perfectly ordered, and any mixing of its elements on one kind of site, as in a solid solution, would usually lower the conductivity, and greatly if their masses differ widely.", "The conductivity is a mean over directions, for the perfect lattice as it is at 0 K, whether or not that survives to this temperature.", "The force constants were fitted to the forces in 140 randomly displaced supercells, with Born charges found by perturbation theory with r²SCAN.", "The strongest bonds set the cubic forces' share, which says little of a loosely held atom.", "The carriers' medians are weighted by the heat that each mode carries, and that of the free path needn't be the product of the other two. These medians follow whichever modes still carry the heat, so more scattering can raise them.", "Branches are counted from the lowest at each wavevector.", "The phonons' mesh has 1,210 wavevectors, and a listed mode's share of the heat is that of all its equivalent wavevectors together. The modes nearest Γ also stand for the longer waves that the mesh misses, so their shares, and those of the lowest frequencies, depend on the mesh. The four-phonon rates are sampled at random, so the lifetime and share of a mode that is scattered mostly that way can be far off.", "Tunnelling between branches is in the conductivity, and is left out of the shares of the heat and of the medians. Tunnelling isn't calculated again for any figure in grains, with one isotope or without four-phonon scattering.", "The grains' walls are taken to scatter every phonon.", "Wavevectors q are in the reciprocal axes of the conventional cell.", "The values leave out spin–orbit coupling.", "The remaining notes are on the crystal's structure and ground state.", "r²SCAN+rVV10 puts Cu's and Ag's filled d levels too high, so such a compound's gap is typically 0.6 to 1.1 eV too narrow, and can close.", "With spin–orbit coupling a gap in r²SCAN+rVV10 is usually too narrow, so it needn't be nearer the real one than the gap without."], "values": {"conductivity_W_per_m_K": 11, "conductivity_by_axis_W_per_m_K": {"a": 11, "b": 11, "c": 11}, "isotopically_pure_conductivity_W_per_m_K": 11, "conductivity_in_100_nm_grains_W_per_m_K": 4.5, "lattice_thermal_diffusivity_mm2_per_s": 7.7, "isochoric_heat_capacity_MJ_per_m3_K": 1.44, "heat_carriers": {"median_free_path_nm": 200, "median_speed_km_per_s": 2.1, "median_lifetime_ps": 86, "percent_of_heat_capacity_that_carries_half_the_heat": 0.86}, "frequency_below_which_heat_is_carried_cm-1": {"50%": 33, "90%": 80}, "percent_of_heat_by_frequency_cm-1": {"0 to 20": 24, "20 to 40": 37, "40 to 60": 20, "60 to 80": 10, "80 to 100": 4, "100 to 120": 3, "over 120": 3}, "percent_of_heat_by_branch": {"1": 32, "2": 27, "3": 19, "4": 2, "5": 4, "6": 3, "7 to 24": 12}, "modes_that_carry_the_most_heat": [{"branch": 3, "at": "q = (1/11, 0, 0)", "equivalent_wavevectors": 4, "frequency_cm-1": 20, "speed_km_per_s": 3.9, "lifetime_ps": 280, "percent_of_heat": 4.4}, {"branch": 3, "at": "q = (1/11, 0, 1/5)", "equivalent_wavevectors": 8, "frequency_cm-1": 32, "speed_km_per_s": 4.1, "lifetime_ps": 110, "percent_of_heat": 3.4}, {"branch": 2, "at": "q = (1/11, 0, 0)", "equivalent_wavevectors": 4, "frequency_cm-1": 13, "speed_km_per_s": 2.5, "lifetime_ps": 470, "percent_of_heat": 3.0}, {"branch": 1, "at": "q = (1/11, 0, 0)", "equivalent_wavevectors": 4, "frequency_cm-1": 12, "speed_km_per_s": 2.4, "lifetime_ps": 450, "percent_of_heat": 2.7}, {"branch": 2, "at": "q = (1/11, 0, 1/5)", "equivalent_wavevectors": 8, "frequency_cm-1": 20, "speed_km_per_s": 2.5, "lifetime_ps": 220, "percent_of_heat": 2.6}, {"branch": 3, "at": "q = (0, 0, 1/5)", "equivalent_wavevectors": 2, "frequency_cm-1": 22, "speed_km_per_s": 3.9, "lifetime_ps": 290, "percent_of_heat": 2.5}, {"branch": 1, "at": "q = (1/11, 0, 1/5)", "equivalent_wavevectors": 8, "frequency_cm-1": 13, "speed_km_per_s": 1.7, "lifetime_ps": 390, "percent_of_heat": 2.2}, {"branch": 1, "at": "q = (2/11, 1/11, 1/5)", "equivalent_wavevectors": 16, "frequency_cm-1": 25, "speed_km_per_s": 2.0, "lifetime_ps": 170, "percent_of_heat": 2.0}], "heat_capacity_weighted_anharmonic_linewidth_percent_of_frequency": 0.93, "cubic_forces_at_classical_thermal_displacements_percent_of_harmonic": 21, "four_phonon_percent_of_heat_carrying_phonons_scattering": 17, "tunnelling_percent_of_conductivity": 1}, "measured": ["Measured: thermal conductivity 5.6 W/(m K) (300 K, less the electrons' part).", "Measured: thermal conductivity 0.032 W/(cm K) (chalcopyrite).", "Measured: thermal conductivity 0.0325 W/(cm K), or 3.25 W/(m K) (chalcopyrite)."], "structure": {"cell": {"a": 6.015, "c": 11.953}, "sites": [["Cu", "4a", 0, 0, 0], ["Al", "4b", 0, 0, 0.5], ["Te", "8d", 0.2408, 0.25, 0.125]], "relaxed_in": "r²SCAN+rVV10", "starting_structure": "a calculated one from the Materials Project"}, "ground_state": {"method": "r²SCAN+rVV10", "program": "dft", "energy_above_hull_meV_per_atom": 0, "magnetic_order": "none"}, "notes_on_the_results": {"notes": ["The conductivity would be 23% higher without four-phonon scattering, and 1% lower in the relaxation-time approximation.", "Our own correction for the longest sound waves, which phono3py's mesh samples poorly, gives 13% of the conductivity.", "A separate calculation of its harmonic spectrum, by frozen waves, found no imaginary mode at its own wavevectors."]}, "run_times": {"this_property": ["Drawing of randomly displaced supercells: 1 s on 4 vCPUs (AMD EPYC).", "r²SCAN+rVV10 single point, 140 runs: from 14 s (24 atoms, 12 k-points) to 1.7 min (40 atoms, 9 k-points) on 16 vCPUs, summing to 74 min.", "r²SCAN+rVV10 single point, 4 runs (24 atoms, 9 k-points): 41 to 47 s each on 4 vCPUs (AMD EPYC), summing to 2.9 min.", "r²SCAN DFPT permittivity and Born charges with their ground state (8 atoms, 75 k-points, 288-point k-mesh for the field's response in a reduced basis): 7.4 min on 4 vCPUs (AMD EPYC).", "phono3py and FourPhonon, phonon Boltzmann transport with three-phonon scattering and randomly sampled four-phonon processes, after a fit of force constants to given forces (8 atoms, 1,210 three-phonon q-points): 3.1 min on 16 vCPUs (Intel Xeon).", "Together these used 21 vCPU-hours."]}}